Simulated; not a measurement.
{"formula": "Ga3AlSb4", "space_group": "P-43m", "property": "Seebeck coefficient against doping and temperature", "of": {"carriers": "electrons"}, "method": {"name": "Boltzmann equation at a constant relaxation time, on HSE06's bands with spin–orbit coupling, as our own script fitted them to its levels and r²SCAN's", "program": "The DFT code and BoltzTraP2 26.3.1", "known_error": "In our tests on 16 doped crystals with gaps under 1 eV in r²SCAN, it missed 66 measured coefficients by 20 μV/K in the median, and nine in ten by under 70."}, "notes": ["BoltzTraP2 interpolated the bands from 136 k-points that symmetry leaves distinct, and misses further points near the edges by about 1 meV.", "Each mass is that of one parabolic band with as many electrons and the same conductivity or Seebeck coefficient. Those are of the electrons alone, and count the undoped crystal's own among them.", "While one sign of carrier conducts, the coefficient depends on how the relaxation time changes with energy, and not on its length. The second set of values has scattering in proportion to the density of states, which in doped crystals missed measurements by more, nearly always falling short, and sometimes had the wrong sign.", "Doping only moves the Fermi level in the static crystal's bands, which is crude at 10²¹ per cm³. Phonon drag and polarons are left out, and whether the crystal can be so doped or so heated isn't calculated.", "The remaining notes are on the crystal's structure and ground state.", "Without spin–orbit coupling, a narrow gap in r²SCAN+rVV10 of a compound of Sb, Te, Hg or Tl can be too wide as well as too narrow.", "With spin–orbit coupling a gap in r²SCAN+rVV10 is usually too narrow, so it needn't be nearer the real one than the gap without."], "caution": "Some of these results are doubtful; see the notes after them.", "structure": {"cell": {"a": 6.119}, "sites": [["Ga", "3c", 0, 0.5, 0.5], ["Al", "1a", 0, 0, 0], ["Sb", "4e", 0.2507, 0.2507, 0.2507]], "relaxed_in": "r²SCAN+rVV10", "starting_structure": "an ordered model of a disordered alloy, made by putting other elements into a structure from the Materials Project or the Crystallography Open Database and relaxing it with the learned potential PET-OMat"}, "values": {"net_doping_per_cm3": [1e+18, 1e+19, 1e+20, 1e+21], "seebeck_coefficient_microvolt_per_K": {"300 K": [-376, -190, -63, -33], "600 K": [-477, -284, -126, -65], "900 K": [-520, -355, -186, -94]}, "seebeck_coefficient_with_scattering_by_density_of_states_microvolt_per_K": {"300 K": [-312, -137, -27, -9], "600 K": [-406, -215, -58, -10], "900 K": [-440, -267, -92, -13]}, "conductivity_over_relaxation_time_1e18_per_ohm_m_s": {"300 K": [0.16, 1.6, 15, 100], "600 K": [0.16, 1.6, 15, 100], "900 K": [0.16, 1.5, 14, 97]}, "undoped_seebeck_coefficient_microvolt_per_K": {"600 K": -267, "900 K": -204}, "undoped_seebeck_coefficient_with_scattering_by_density_of_states_microvolt_per_K": {"600 K": -351, "900 K": -234}, "undoped_conductivity_over_relaxation_time_1e18_per_ohm_m_s": {"600 K": 0.0016, "900 K": 0.046}, "undoped_carriers_of_each_sign_per_cm3": {"600 K": 6600000000000000.0, "900 K": 2e+17}, "fermi_level_above_the_conduction_band_bottom_eV": {"300 K": [-0.04, 0.03, 0.18, 0.49], "600 K": [-0.15, -0.02, 0.16, 0.48], "900 K": [-0.28, -0.1, 0.12, 0.46]}, "conductivity_mass_in_electron_masses": {"300 K": [0.17, 0.17, 0.18, 0.28], "600 K": [0.18, 0.18, 0.19, 0.28], "900 K": [0.19, 0.19, 0.21, 0.29]}, "seebeck_mass_in_electron_masses": {"300 K": [0.4, 0.41, 0.46, 1.1], "600 K": [0.44, 0.45, 0.52, 1.1], "900 K": [0.52, 0.53, 0.61, 1.1]}, "highest_power_factor_over_relaxation_time_1e10_W_per_m_K2_s": {"300 K": 12, "600 K": 43, "900 K": 86}, "doping_at_that_power_factor_per_cm3": {"300 K": 7e+20, "600 K": 1e+21, "900 K": 1e+21}, "seebeck_coefficient_at_that_power_factor_microvolt_per_K": {"300 K": -39, "600 K": -65, "900 K": -94}, "with_a_coefficient_of_at_least_100_microvolt_per_K": {"highest_power_factor_over_relaxation_time_1e10_W_per_m_K2_s": {"300 K": 6.7, "600 K": 26, "900 K": 84}, "doping_at_that_power_factor_per_cm3": {"300 K": 3e+19, "600 K": 2e+20, "900 K": 8e+20}, "seebeck_coefficient_at_that_power_factor_microvolt_per_K": {"300 K": -118, "600 K": -100, "900 K": -100}}, "gap_of_these_bands_eV": 0.83}, "ground_state": {"method": "r²SCAN+rVV10", "program": "dft", "energy_above_hull_meV_per_atom": 2, "magnetic_order": "none"}, "notes_on_the_results": {"notes": ["The bands are r²SCAN's, corrected by a fit to HSE06's own levels at 34 k-points. Near the edges the fit misses a point that is left out of it by about 1 meV, on average.", "The bands have a gap of 0.83 eV, against a gap of 0.53 eV in r²SCAN with spin–orbit coupling.", "Within 0.3 eV of their bottom, the conduction bands have minima at R (one valley, shared by 3 bands) and at Γ (one valley, 0.04 eV higher). Valleys with a barrier of under 15 meV between them count as one.", "The undoped crystal's own electrons and holes change the coefficient by 10 μV/K or more up to 10¹⁸ per cm³ at 900 K, and the second set's often at heavier doping and lower temperature too. Those values hang on the gap, and on giving electrons and holes the same relaxation time.", "The undoped values hang on the gap, and the coefficient above all on the assumption that electrons and holes have the same relaxation time. At 600 K they hold only for a perfect crystal, since a real one's defects can outnumber so few carriers. At 300 K the gap is too wide for the sums to give them.", "The highest power factor is sought among the dopings of 10¹⁷ to 10²¹ per cm³ that give the coefficient the carriers' own sign, and leave the Fermi level within 0.5 eV of the gap. At 600 and 900 K it is still rising at one of those limits. At 300, 600 and 900 K its coefficient is under 100 μV/K in size, so the carriers' own conduction of heat would leave a poor thermoelectric."]}, "run_times": {"this_property": ["r²SCAN single point, 2 runs (8 atoms): 6 s (54 k-points) and 10 s (256 k-points) on 4 vCPUs (AMD EPYC).", "r²SCAN single point with band energies, 2 runs (8 atoms, 5×5×5 k-mesh): 9 s (bands at 10 k-points) and 12 s (bands at 36 k-points) on 4 vCPUs (AMD EPYC).", "r²SCAN+SOC single point with band energies, 4 runs (8 atoms, 5×5×5 k-mesh): from 7 s (bands at 19 k-points) to 26 s (bands at 67 k-points) on 16 vCPUs (AMD EPYC), summing to 71 s.", "r²SCAN+SOC single point with band energies (8 atoms, 5×5×5 k-mesh, bands at 4 k-points): 20 s on 4 vCPUs (AMD EPYC).", "Gaussian-process model of a hybrid's correction to the bands, 3 runs: 1 to 2 s each on 4 vCPUs (AMD EPYC), summing to 5 s.", "HSE06+SOC single point with band energies, 2 runs (8 atoms, 3×3×3 k-mesh, light settings): 3.1 min (bands at 18 k-points) and 3.6 min (bands at 12 k-points) on 16 vCPUs (AMD EPYC).", "BoltzTraP2, band interpolation and Boltzmann transport (8 atoms, 20 bands, 136 irreducible k-points): 10 s on 4 vCPUs (AMD EPYC).", "BoltzTraP2, band interpolation and search for valleys (8 atoms, 20 bands, 136 irreducible k-points): 7 s on 4 vCPUs (AMD EPYC).", "Together these used 2.2 vCPU-hours."]}}